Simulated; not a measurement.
{"formula": "Ca2MgS3", "space_group": "P-3m1", "property": "large polarons", "method": {"name": "r²SCAN, by Fröhlich's model and Feynman's solution of it, from the band masses, the Born charges and the vibrations at Γ", "program": "dft", "known_error": "In our tests on six simple semiconductors and halides, the electrons' coupling lay within 20% of the value that follows from measurements in five (listed by Devreese, arXiv:cond-mat/0004497) and was half of it in CuCl (whose measured phonon we took from memory), and holes, edges of d or f bands and compounds of Pb, Bi or Po weren't tested."}, "notes": ["Masses are in electron masses, at the polar phonons' energy from each band edge, and α is the Fröhlich coupling. The model leaves out short-range forces, which can trap a carrier whatever its α.", "The remaining notes are on the crystal's structure and ground state.", "The gap in r²SCAN is typically 20 to 30% too narrow, by our tests."], "structure": {"cell": {"a": 3.913, "c": 9.589}, "sites": [["Ca", "2d", "1/3", "2/3", 0.3252], ["Mg", "1a", 0, 0, 0], ["S", "1b", 0, 0, 0.5], ["S", "2d", "1/3", "2/3", 0.8507]], "relaxed_in": "r²SCAN", "starting_structure": "a calculated one from the Open Quantum Materials Database"}, "values": {"electron_frohlich_coupling": 1.59, "electron_polaron_binding_meV": 73, "electron_polaron_mass_m_e": 0.63, "hole_frohlich_coupling": 1.91, "hole_polaron_binding_meV": 88, "hole_polaron_mass_m_e": 1.0, "mean_longitudinal_polar_phonon_meV": 45}, "ground_state": {"method": "r²SCAN", "program": "dft", "energy_above_hull_meV_per_atom": 26, "magnetic_order": "none"}, "notes_on_the_results": {"notes": ["ε∞ is 4.75 and ε₀ is 12.3, and 1/ε∞ − 1/ε₀, as a mean over directions, is 0.129. The longitudinal polar modes that screen most lie at about 46 meV.", "Electrons, at M: the conductivity mass is 0.45, and α uses ⟨√m⟩² = 0.50. Summed over the polar modes, α is 1.59, and with a mean phonon of 45 meV the length √(ħ/2mω) is 13.0 Å. The polaron is bound by 73.2 meV, and its mass is 0.63. With the band's anisotropy, the coupling is taken to add to the polaron's mass as α = 1.78 would in a round band. By direction and band, the masses run from about 0.33 to 1.4 or more, so one mass stands for them only roughly.", "Holes, at Γ: the conductivity mass is 0.64, and α uses ⟨√m⟩² = 0.72. Summed over the polar modes, α is 1.91, and with a mean phonon of 45 meV the length √(ħ/2mω) is 10.9 Å. The polaron is bound by 88.3 meV, and its mass is 1.0. With the band's anisotropy, the coupling is taken to add to the polaron's mass as α = 2.28 would in a round band. By direction and band, the masses run from about 0.27 to 1.1 or more, so one mass stands for them only roughly."]}, "run_times": {"this_property": ["r²SCAN DFPT Γ-point phonons, permittivity and Born charges with their ground state (6 atoms, 72 k-points, further k-points of its own for the field's response): 35 s on 4 vCPUs (Intel Xeon).", "r²SCAN single point with band energies, 2 runs (6 atoms, 72 k-points): 13 s (bands at 98 k-points) and 13 s (bands at 56 k-points) on 4 vCPUs (Intel Xeon).", "Together these used 4.1 vCPU-minutes."]}}